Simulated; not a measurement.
{"formula": "RuPS", "space_group": "P2_1/c", "property": "refractive index and optical absorption", "method": {"name": "r²SCAN by independent particles, moved to HSE06's gap, without excitons, local fields, phonons or spin–orbit coupling", "program": "dft", "known_error": "In our tests on 54 crystals with direct gaps over 1.2 eV, it missed the refractive index measured below the gap by 3% on average, while Abbe numbers were about a quarter too high, and absorption near the edge was often only half the measured."}, "notes": ["The onsets share the error of HSE06's gap. In our tests on 13 compounds of Ru, Rh or Os without moments, to which it gave under 2.3 eV, HSE06's gap was always wider than the measured one, by 0.35 eV on average.", "Coordinates of k are in the reciprocal axes of the conventional cell."], "caution": "The crystal's structure or ground state is in some doubt; see the notes after the results.", "structure": {"cell": {"a": 5.747, "b": 5.773, "c": 5.812, "beta": 110.69}, "sites": [["Ru", "4e", 0.226, 0.0024, 0.2073], ["P", "4e", 0.349, 0.1217, 0.6278], ["S", "4e", 0.1645, 0.6212, 0.3091]], "relaxed_in": "r²SCAN", "starting_structure": "a calculated one from the Materials Project"}, "values": {"refractive_index_at_long_wavelengths": 3.87, "electronic_permittivity": 15.0, "refractive_index_at_589_nm": 4.64, "refractive_index_at_589_nm_by_polarisation": {"along b": 4.17, "at 34° from a": 4.78, "at 55° from c": 5.0}, "birefringence_at_long_wavelengths": 0.097, "birefringence_at_589_nm": 0.826, "abbe_number": null, "onset_of_direct_absorption_at_1_per_μm_eV": 1.82, "onset_above_band_gap_eV": 0.59, "onset_of_direct_absorption_at_10_per_μm_eV": 1.93, "direct_absorption_at_589_nm_per_μm": 14, "efficiency_of_an_ideal_solar_cell_0.5_μm_thick_by_direct_absorption_percent": 16.1}, "ground_state": {"method": "r²SCAN", "program": "dft", "energy_above_hull_meV_per_atom": 92, "magnetic_order": "none"}, "notes_on_the_results": {"notes": ["Every transition is moved up by 0.62 eV, which makes the least direct gap 1.82 eV, as in HSE06. The band gap in HSE06 is 1.24 eV, and without phonons nothing is absorbed between the two.", "The transition across r²SCAN's least direct gap, at a point near k = (0.04, 0.35, 0.07), is weak: its Kane energy 2|p|²/m is 0.24 eV, as a mean over polarisations. The first transition at that point whose mean Kane energy is 1 eV or more lies 1.22 eV higher.", "Some polarisation reaches 1 per μm at 1.82 eV, and at 1.99 eV all of them do, a spread of 0.16 eV. The first polarisation lies along b and the last at 6° from a, 90° apart.", "Up to 9 eV, the mean ε₂, smoothed, has a peak of 23 at 4.8 eV.", "Light of 589 nm lies above the direct gap, so the index there is the real part of a complex one, which we haven't tested and which can change fast with the wavelength. The mean index doesn't rise from 656 nm to 486, where it is 4.80 and 4.57, so it has no Abbe number.", "Sunlight (AM1.5G) offers 38.3 mA/cm² above the band gap of 1.24 eV, of which a film 500 nm thick on a mirror, with no reflection at its front, absorbs 19.0 by direct transitions. With only the radiative loss of a perfect absorber with that gap, a film's efficiency would be 16.1%. With so indirect a gap a real film also absorbs with a phonon's help, as silicon does, and could be far more efficient.", "The remaining notes are on the crystal's structure and ground state.", "The crystal lies 92 meV per atom above another structure of this formula, one from our own calculations in space group P2_1/c too but with its atoms arranged differently.", "At its size, the gap in r²SCAN is typically 20 to 40% too narrow, by our tests, and can be under half the real one."]}, "run_times": {"this_property": ["HSE06 single point with band energies (12 atoms, 90 k-points, bands at 5 k-points): 93 s on 16 vCPUs (Intel Xeon).", "r²SCAN single point with independent-particle optics, 2 runs (12 atoms, 180 k-points): 33 s (1 k-point for the optics, 37 empty bands) and 25 min (59 empty bands) on 4 vCPUs (AMD EPYC).", "Together these used 2.1 vCPU-hours."]}}